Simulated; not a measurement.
{"series": "on α-cristobalite SiO₂(101) with 4.9 single silanols per nm²: first MCl₅ binds at O–H and loses Cl as HCl; and in this step H₂O replaces the grafted group's Cl with OH, releasing HCl", "what_changes": "the central atom M", "about": "These values are gathered from the members' own records, and the series may have further members that aren't given here. A pair of members is compared in the methods that have both. The methods disagree on it if two put it in opposite orders, each by more than any stated margin, and it's otherwise too close to tell if one is within that margin. Signs are counted likewise. A percentage is null where the mean size is within the margin. Agreement between methods doesn't show that they're right.", "quantities": [{"quantity": "the barrier from the lowest earlier minimum on the surface to the saddle, in eV", "methods_and_checks": [{"for": ["Mo", "W"], "about": "Plane-wave PAW DFT on slabs in the DFT code, with no zero-point terms. A learned potential proposed the structures, r²SCAN+rVV10 converged them, and any other method is a single point on those. This sort of step missed our check against measurements. Against 4 measured apparent activation energies, of silanes with silica's OH and of water with Al–CH₃, with zero-point terms added, r²SCAN+rVV10 was off by 0.27 eV on average (31% of their mean size), and too low in 2. On the same structures the error was 0.26 eV (30%) in HSE06-D3(BJ), 0.28 eV (33%) in rev-vdW-DF2, 0.48 eV (56%) in RPBE. Of 5 differences over 0.3 eV between those cases, r²SCAN+rVV10 had the right sign in 3, and was off by 0.45 eV (55%) on average. One reference was measured in supercritical CO₂, and one is our slope through two measured rates. No barrier of a metal precursor, or on a nitride, was checked. As a rough test of energies, one molecule's ligand exchanges in r²SCAN+rVV10 released this share of a whole cycle's measured heat, which includes the film's condensation: 72% for Al₂O₃. RPBE has no dispersion term, so can put a state that dispersion binds, as it does a large adsorbed molecule, far too high. The methods' agreement is therefore also counted without it. A value “on a cluster” is a hybrid's on the slab, corrected to the named method on a cluster that is cut from it, and so isn't independent of that hybrid's."}, {"for": ["Ta"], "about": "Plane-wave PAW DFT on slabs in the DFT code, with no zero-point terms. A learned potential proposed the structures, r²SCAN+rVV10 converged them, and any other method is a single point on those. This sort of step missed our check against measurements. Against 4 measured apparent activation energies, of silanes with silica's OH and of water with Al–CH₃, with zero-point terms added, r²SCAN+rVV10 was off by 0.27 eV on average (31% of their mean size), and too low in 2. On the same structures the error was 0.26 eV (30%) in HSE06-D3(BJ), 0.28 eV (33%) in rev-vdW-DF2, 0.48 eV (56%) in RPBE. Of 5 differences over 0.3 eV between those cases, r²SCAN+rVV10 had the right sign in 3, and was off by 0.45 eV (55%) on average. One reference was measured in supercritical CO₂, and one is our slope through two measured rates. No barrier of a metal precursor, or on a nitride, was checked. As a rough test of energies, one molecule's ligand exchanges in r²SCAN+rVV10 released this share of a whole cycle's measured heat, which includes the film's condensation: 72% for Al₂O₃. RPBE has no dispersion term, so can put a state that dispersion binds, as it does a large adsorbed molecule, far too high. The methods' agreement is therefore also counted without it."}], "members": [{"member": "Mo", "note": "Its own record lists a doubt.", "r²SCAN+rVV10": 1.02, "CCSD(T) on a cluster": 1.12, "HSE06-D3(BJ)": 1.01, "rev-vdW-DF2": 0.93, "RPBE": 0.86, "ωB97M-V on a cluster": 1.07}, {"member": "Ta", "note": "Its own record lists a doubt.", "r²SCAN+rVV10": 1.04, "HSE06-D3(BJ)": 1.01, "rev-vdW-DF2": 0.91, "RPBE": 0.76, "ωB97M-V": 1.08}, {"member": "W", "note": "Its own record lists a doubt. Its saddle is very loose, or another motion's.", "r²SCAN+rVV10": 1.11, "HSE06-D3(BJ)": 1.15, "rev-vdW-DF2": 1.04, "RPBE": 0.98, "ωB97M-V on a cluster": 1.11}], "agreement": {"margin": 0.03, "all methods but CCSD(T) on a cluster and RPBE and ωB97M-V on a cluster": {"on_each_member's_sign": {"agree": 3, "disagree": 0}, "on_each_pair's_order": {"agree": 2, "disagree": 0, "too_close_to_tell": 1}}, "all methods": {"on_each_member's_sign": {"agree": 3, "disagree": 0}, "on_each_pair's_order": {"agree": 2, "disagree": 0, "too_close_to_tell": 1}}, "HSE06-D3(BJ) against r²SCAN+rVV10": {"on_each_member's_sign": {"agree": 3, "disagree": 0}, "on_each_pair's_order": {"agree": 2, "disagree": 0, "too_close_to_tell": 1}, "mean_difference": 0.0, "mean_absolute_difference_as_percent_of_the_mean_size": 2.5, "mean_absolute_difference_in_changes_between_members_as_percent_of_their_mean_size": 77.8}, "rev-vdW-DF2 against r²SCAN+rVV10": {"on_each_member's_sign": {"agree": 3, "disagree": 0}, "on_each_pair's_order": {"agree": 2, "disagree": 0, "too_close_to_tell": 1}, "mean_difference": -0.0967, "mean_absolute_difference_as_percent_of_the_mean_size": 9.1, "mean_absolute_difference_in_changes_between_members_as_percent_of_their_mean_size": 66.7}, "RPBE against r²SCAN+rVV10": {"on_each_member's_sign": {"agree": 3, "disagree": 0}, "on_each_pair's_order": {"agree": 2, "disagree": 0, "too_close_to_tell": 1}, "mean_difference": -0.19, "mean_absolute_difference_as_percent_of_the_mean_size": 18.0, "mean_absolute_difference_in_changes_between_members_as_percent_of_their_mean_size": 166.7}, "ωB97M-V on a cluster against r²SCAN+rVV10": {"on_each_member's_sign": {"agree": 2, "disagree": 0}, "on_each_pair's_order": {"agree": 1, "disagree": 0}, "mean_difference": 0.025, "mean_absolute_difference_as_percent_of_the_mean_size": 2.3, "mean_absolute_difference_in_changes_between_members_as_percent_of_their_mean_size": 55.6}}}, {"quantity": "the largest rise on the whole way from the reactants to the products, any desorption included, in eV", "methods_and_checks": [{"for": ["Mo", "W"], "about": "Plane-wave PAW DFT on slabs in the DFT code, with no zero-point terms. A learned potential proposed the structures, r²SCAN+rVV10 converged them, and any other method is a single point on those. This sort of step missed our check against measurements. Against 4 measured apparent activation energies, of silanes with silica's OH and of water with Al–CH₃, with zero-point terms added, r²SCAN+rVV10 was off by 0.27 eV on average (31% of their mean size), and too low in 2. On the same structures the error was 0.26 eV (30%) in HSE06-D3(BJ), 0.28 eV (33%) in rev-vdW-DF2, 0.48 eV (56%) in RPBE. Of 5 differences over 0.3 eV between those cases, r²SCAN+rVV10 had the right sign in 3, and was off by 0.45 eV (55%) on average. One reference was measured in supercritical CO₂, and one is our slope through two measured rates. No barrier of a metal precursor, or on a nitride, was checked. As a rough test of energies, one molecule's ligand exchanges in r²SCAN+rVV10 released this share of a whole cycle's measured heat, which includes the film's condensation: 72% for Al₂O₃. RPBE has no dispersion term, so can put a state that dispersion binds, as it does a large adsorbed molecule, far too high. The methods' agreement is therefore also counted without it. A value “on a cluster” is a hybrid's on the slab, corrected to the named method on a cluster that is cut from it, and so isn't independent of that hybrid's."}, {"for": ["Ta"], "about": "Plane-wave PAW DFT on slabs in the DFT code, with no zero-point terms. A learned potential proposed the structures, r²SCAN+rVV10 converged them, and any other method is a single point on those. This sort of step missed our check against measurements. Against 4 measured apparent activation energies, of silanes with silica's OH and of water with Al–CH₃, with zero-point terms added, r²SCAN+rVV10 was off by 0.27 eV on average (31% of their mean size), and too low in 2. On the same structures the error was 0.26 eV (30%) in HSE06-D3(BJ), 0.28 eV (33%) in rev-vdW-DF2, 0.48 eV (56%) in RPBE. Of 5 differences over 0.3 eV between those cases, r²SCAN+rVV10 had the right sign in 3, and was off by 0.45 eV (55%) on average. One reference was measured in supercritical CO₂, and one is our slope through two measured rates. No barrier of a metal precursor, or on a nitride, was checked. As a rough test of energies, one molecule's ligand exchanges in r²SCAN+rVV10 released this share of a whole cycle's measured heat, which includes the film's condensation: 72% for Al₂O₃. RPBE has no dispersion term, so can put a state that dispersion binds, as it does a large adsorbed molecule, far too high. The methods' agreement is therefore also counted without it."}], "members": [{"member": "Mo", "note": "Its own record lists a doubt.", "r²SCAN+rVV10": 1.3, "CCSD(T) on a cluster": 1.16, "HSE06-D3(BJ)": 1.19, "rev-vdW-DF2": 1.18, "RPBE": 0.86, "ωB97M-V on a cluster": 1.14}, {"member": "Ta", "note": "Its own record lists a doubt.", "r²SCAN+rVV10": 1.31, "HSE06-D3(BJ)": 1.26, "rev-vdW-DF2": 1.14, "RPBE": 0.76, "ωB97M-V": 1.26}, {"member": "W", "note": "Its own record lists a doubt.", "r²SCAN+rVV10": 1.56, "HSE06-D3(BJ)": 1.48, "rev-vdW-DF2": 1.41, "RPBE": 0.98, "ωB97M-V on a cluster": 1.44}], "agreement": {"margin": 0.03, "all methods but CCSD(T) on a cluster and RPBE and ωB97M-V on a cluster": {"on_each_member's_sign": {"agree": 3, "disagree": 0}, "on_each_pair's_order": {"agree": 2, "disagree": 1}}, "all methods": {"on_each_member's_sign": {"agree": 3, "disagree": 0}, "on_each_pair's_order": {"agree": 2, "disagree": 1}}, "HSE06-D3(BJ) against r²SCAN+rVV10": {"on_each_member's_sign": {"agree": 3, "disagree": 0}, "on_each_pair's_order": {"agree": 2, "disagree": 0, "too_close_to_tell": 1}, "mean_difference": -0.08, "mean_absolute_difference_as_percent_of_the_mean_size": 5.8, "mean_absolute_difference_in_changes_between_members_as_percent_of_their_mean_size": 23.1}, "rev-vdW-DF2 against r²SCAN+rVV10": {"on_each_member's_sign": {"agree": 3, "disagree": 0}, "on_each_pair's_order": {"agree": 2, "disagree": 0, "too_close_to_tell": 1}, "mean_difference": -0.147, "mean_absolute_difference_as_percent_of_the_mean_size": 10.6, "mean_absolute_difference_in_changes_between_members_as_percent_of_their_mean_size": 19.2}, "RPBE against r²SCAN+rVV10": {"on_each_member's_sign": {"agree": 3, "disagree": 0}, "on_each_pair's_order": {"agree": 2, "disagree": 0, "too_close_to_tell": 1}, "mean_difference": -0.523, "mean_absolute_difference_as_percent_of_the_mean_size": 37.6, "mean_absolute_difference_in_changes_between_members_as_percent_of_their_mean_size": 53.8}, "ωB97M-V on a cluster against r²SCAN+rVV10": {"on_each_member's_sign": {"agree": 2, "disagree": 0}, "on_each_pair's_order": {"agree": 1, "disagree": 0}, "mean_difference": -0.14, "mean_absolute_difference_as_percent_of_the_mean_size": 9.8, "mean_absolute_difference_in_changes_between_members_as_percent_of_their_mean_size": 15.4}}}, {"quantity": "the saddle's energy from the gas, in eV", "methods_and_checks": [{"for": ["Mo", "W"], "about": "Plane-wave PAW DFT on slabs in the DFT code, with no zero-point terms. A learned potential proposed the structures, r²SCAN+rVV10 converged them, and any other method is a single point on those. This sort of step missed our check against measurements. Against 4 measured apparent activation energies, of silanes with silica's OH and of water with Al–CH₃, with zero-point terms added, r²SCAN+rVV10 was off by 0.27 eV on average (31% of their mean size), and too low in 2. On the same structures the error was 0.26 eV (30%) in HSE06-D3(BJ), 0.28 eV (33%) in rev-vdW-DF2, 0.48 eV (56%) in RPBE. Of 5 differences over 0.3 eV between those cases, r²SCAN+rVV10 had the right sign in 3, and was off by 0.45 eV (55%) on average. One reference was measured in supercritical CO₂, and one is our slope through two measured rates. No barrier of a metal precursor, or on a nitride, was checked. As a rough test of energies, one molecule's ligand exchanges in r²SCAN+rVV10 released this share of a whole cycle's measured heat, which includes the film's condensation: 72% for Al₂O₃. RPBE has no dispersion term, so can put a state that dispersion binds, as it does a large adsorbed molecule, far too high. The methods' agreement is therefore also counted without it. A value “on a cluster” is a hybrid's on the slab, corrected to the named method on a cluster that is cut from it, and so isn't independent of that hybrid's."}, {"for": ["Ta"], "about": "Plane-wave PAW DFT on slabs in the DFT code, with no zero-point terms. A learned potential proposed the structures, r²SCAN+rVV10 converged them, and any other method is a single point on those. This sort of step missed our check against measurements. Against 4 measured apparent activation energies, of silanes with silica's OH and of water with Al–CH₃, with zero-point terms added, r²SCAN+rVV10 was off by 0.27 eV on average (31% of their mean size), and too low in 2. On the same structures the error was 0.26 eV (30%) in HSE06-D3(BJ), 0.28 eV (33%) in rev-vdW-DF2, 0.48 eV (56%) in RPBE. Of 5 differences over 0.3 eV between those cases, r²SCAN+rVV10 had the right sign in 3, and was off by 0.45 eV (55%) on average. One reference was measured in supercritical CO₂, and one is our slope through two measured rates. No barrier of a metal precursor, or on a nitride, was checked. As a rough test of energies, one molecule's ligand exchanges in r²SCAN+rVV10 released this share of a whole cycle's measured heat, which includes the film's condensation: 72% for Al₂O₃. RPBE has no dispersion term, so can put a state that dispersion binds, as it does a large adsorbed molecule, far too high. The methods' agreement is therefore also counted without it."}], "members": [{"member": "Mo", "note": "Its own record lists a doubt.", "r²SCAN+rVV10": -0.12, "CCSD(T) on a cluster": 0.1, "HSE06-D3(BJ)": 0.04, "rev-vdW-DF2": -0.05, "RPBE": 0.48, "ωB97M-V on a cluster": 0.07}, {"member": "Ta", "note": "Its own record lists a doubt.", "r²SCAN+rVV10": -0.2, "HSE06-D3(BJ)": -0.22, "rev-vdW-DF2": -0.22, "RPBE": -0.16, "ωB97M-V": -0.09}, {"member": "W", "note": "Its own record lists a doubt. Its saddle is very loose, or another motion's.", "r²SCAN+rVV10": -0.24, "HSE06-D3(BJ)": -0.2, "rev-vdW-DF2": -0.19, "RPBE": 0.0, "ωB97M-V on a cluster": -0.21}], "agreement": {"margin": 0.03, "all methods but CCSD(T) on a cluster and RPBE and ωB97M-V on a cluster": {"on_each_member's_sign": {"agree": 2, "disagree": 1}, "on_each_pair's_order": {"agree": 2, "disagree": 0, "too_close_to_tell": 1}}, "all methods": {"on_each_member's_sign": {"agree": 1, "disagree": 1, "too_close_to_tell": 1}, "on_each_pair's_order": {"agree": 2, "disagree": 1}}, "HSE06-D3(BJ) against r²SCAN+rVV10": {"on_each_member's_sign": {"agree": 2, "disagree": 1}, "on_each_pair's_order": {"agree": 2, "disagree": 0, "too_close_to_tell": 1}, "mean_difference": 0.06, "mean_absolute_difference_as_percent_of_the_mean_size": 39.3, "mean_absolute_difference_in_changes_between_members_as_percent_of_their_mean_size": 150.0}, "rev-vdW-DF2 against r²SCAN+rVV10": {"on_each_member's_sign": {"agree": 3, "disagree": 0}, "on_each_pair's_order": {"agree": 2, "disagree": 0, "too_close_to_tell": 1}, "mean_difference": 0.0333, "mean_absolute_difference_as_percent_of_the_mean_size": 25.0, "mean_absolute_difference_in_changes_between_members_as_percent_of_their_mean_size": 75.0}, "RPBE against r²SCAN+rVV10": {"on_each_member's_sign": {"agree": 1, "disagree": 1, "too_close_to_tell": 1}, "on_each_pair's_order": {"agree": 2, "disagree": 1}, "mean_difference": 0.293, "mean_absolute_difference_as_percent_of_the_mean_size": 157.1, "mean_absolute_difference_in_changes_between_members_as_percent_of_their_mean_size": 466.7}, "ωB97M-V on a cluster against r²SCAN+rVV10": {"on_each_member's_sign": {"agree": 1, "disagree": 1}, "on_each_pair's_order": {"agree": 1, "disagree": 0}, "mean_difference": 0.11, "mean_absolute_difference_as_percent_of_the_mean_size": 61.1, "mean_absolute_difference_in_changes_between_members_as_percent_of_their_mean_size": 133.3}}}, {"quantity": "the adsorption energy, in eV", "methods_and_checks": [{"for": ["Mo", "W"], "about": "Plane-wave PAW DFT on slabs in the DFT code, with no zero-point terms. A learned potential proposed the structures, r²SCAN+rVV10 converged them, and any other method is a single point on those. This sort of step missed our check against measurements. Against 4 measured apparent activation energies, of silanes with silica's OH and of water with Al–CH₃, with zero-point terms added, r²SCAN+rVV10 was off by 0.27 eV on average (31% of their mean size), and too low in 2. On the same structures the error was 0.26 eV (30%) in HSE06-D3(BJ), 0.28 eV (33%) in rev-vdW-DF2, 0.48 eV (56%) in RPBE. Of 5 differences over 0.3 eV between those cases, r²SCAN+rVV10 had the right sign in 3, and was off by 0.45 eV (55%) on average. One reference was measured in supercritical CO₂, and one is our slope through two measured rates. No barrier of a metal precursor, or on a nitride, was checked. As a rough test of energies, one molecule's ligand exchanges in r²SCAN+rVV10 released this share of a whole cycle's measured heat, which includes the film's condensation: 72% for Al₂O₃. RPBE has no dispersion term, so can put a state that dispersion binds, as it does a large adsorbed molecule, far too high. The methods' agreement is therefore also counted without it. A value “on a cluster” is a hybrid's on the slab, corrected to the named method on a cluster that is cut from it, and so isn't independent of that hybrid's."}, {"for": ["Ta"], "about": "Plane-wave PAW DFT on slabs in the DFT code, with no zero-point terms. A learned potential proposed the structures, r²SCAN+rVV10 converged them, and any other method is a single point on those. This sort of step missed our check against measurements. Against 4 measured apparent activation energies, of silanes with silica's OH and of water with Al–CH₃, with zero-point terms added, r²SCAN+rVV10 was off by 0.27 eV on average (31% of their mean size), and too low in 2. On the same structures the error was 0.26 eV (30%) in HSE06-D3(BJ), 0.28 eV (33%) in rev-vdW-DF2, 0.48 eV (56%) in RPBE. Of 5 differences over 0.3 eV between those cases, r²SCAN+rVV10 had the right sign in 3, and was off by 0.45 eV (55%) on average. One reference was measured in supercritical CO₂, and one is our slope through two measured rates. No barrier of a metal precursor, or on a nitride, was checked. As a rough test of energies, one molecule's ligand exchanges in r²SCAN+rVV10 released this share of a whole cycle's measured heat, which includes the film's condensation: 72% for Al₂O₃. RPBE has no dispersion term, so can put a state that dispersion binds, as it does a large adsorbed molecule, far too high. The methods' agreement is therefore also counted without it."}], "members": [{"member": "Mo", "note": "Its own record lists a doubt.", "r²SCAN+rVV10": -1.14, "CCSD(T) on a cluster": -1.02, "HSE06-D3(BJ)": -0.98, "rev-vdW-DF2": -0.98, "RPBE": -0.38, "ωB97M-V on a cluster": -1.01}, {"member": "Ta", "note": "Its own record lists a doubt. In its adsorbed state a bond of the surface's own has already changed.", "r²SCAN+rVV10": -1.23, "HSE06-D3(BJ)": -1.23, "rev-vdW-DF2": -1.13, "RPBE": -0.92, "ωB97M-V": -1.17}, {"member": "W", "note": "Its own record lists a doubt. In its adsorbed state a bond of the surface's own has already changed.", "r²SCAN+rVV10": -1.35, "HSE06-D3(BJ)": -1.35, "rev-vdW-DF2": -1.23, "RPBE": -0.98, "ωB97M-V on a cluster": -1.32}], "agreement": {"margin": 0.03, "all methods but CCSD(T) on a cluster and RPBE and ωB97M-V on a cluster": {"on_each_member's_sign": {"agree": 3, "disagree": 0}, "on_each_pair's_order": {"agree": 3, "disagree": 0}}, "all methods": {"on_each_member's_sign": {"agree": 3, "disagree": 0}, "on_each_pair's_order": {"agree": 3, "disagree": 0}}, "HSE06-D3(BJ) against r²SCAN+rVV10": {"on_each_member's_sign": {"agree": 3, "disagree": 0}, "on_each_pair's_order": {"agree": 3, "disagree": 0}, "mean_difference": 0.0533, "mean_absolute_difference_as_percent_of_the_mean_size": 4.3, "mean_absolute_difference_in_changes_between_members_as_percent_of_their_mean_size": 76.2}, "rev-vdW-DF2 against r²SCAN+rVV10": {"on_each_member's_sign": {"agree": 3, "disagree": 0}, "on_each_pair's_order": {"agree": 3, "disagree": 0}, "mean_difference": 0.127, "mean_absolute_difference_as_percent_of_the_mean_size": 10.2, "mean_absolute_difference_in_changes_between_members_as_percent_of_their_mean_size": 28.6}, "RPBE against r²SCAN+rVV10": {"on_each_member's_sign": {"agree": 3, "disagree": 0}, "on_each_pair's_order": {"agree": 3, "disagree": 0}, "mean_difference": 0.48, "mean_absolute_difference_as_percent_of_the_mean_size": 38.7, "mean_absolute_difference_in_changes_between_members_as_percent_of_their_mean_size": 214.3}, "ωB97M-V on a cluster against r²SCAN+rVV10": {"on_each_member's_sign": {"agree": 2, "disagree": 0}, "on_each_pair's_order": {"agree": 1, "disagree": 0}, "mean_difference": 0.08, "mean_absolute_difference_as_percent_of_the_mean_size": 6.4, "mean_absolute_difference_in_changes_between_members_as_percent_of_their_mean_size": 47.6}}}, {"quantity": "the reaction energy, in eV"}]}